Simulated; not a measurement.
{"formula": "Y6AlSb2", "space_group": "P-62m", "property": "plasma frequency and Fermi velocity", "method": {"name": "r²SCAN+rVV10", "program": "The DFT code and BoltzTraP2 26.3.1", "known_error": "In our tests on 28 metals, its plasma frequencies missed the measured ones by 13% in the median and were mostly too high, most of all in the magnets Fe and FeSn, at 1.7 and 2.6 times the measured."}, "notes": ["BoltzTraP2 interpolated the bands from 80 irreducible k-points. The sums over the Fermi surface are at 300 K, without spin–orbit coupling. The plasma frequency is Drude's, unscreened. All electrons are taken to have one mean free path λ, which isn't calculated. Correlations that make electrons heavier are left out.", "These are the figures of the magnetic order that is given, and can change much with that order.", "The remaining notes are on the crystal's structure and ground state.", "r²SCAN+rVV10 can give a metal moments that are too large, or that the real one lacks, and can choose the wrong order."], "structure": {"cell": {"a": 8.134, "c": 4.424}, "sites": [["Y", "3f", 0.4086, 0, 0], ["Y", "3g", 0.7547, 0, 0.5], ["Al", "1a", 0, 0, 0], ["Sb", "2d", "1/3", "2/3", 0.5]], "relaxed_in": "r²SCAN+rVV10", "starting_structure": "a calculated one from the Alexandria database"}, "values": {"plasma_frequency_eV": 1.63, "rms_fermi_velocity_1e5_m_per_s": 1.96, "resistivity_times_mean_free_path_1e-16_ohm_m2": 43.8, "lowest_plasma_frequency_eV": 1.29, "highest_plasma_frequency_eV": 2.15, "resistivity_times_mean_free_path_along_best_axis_1e-16_ohm_m2": 29.2, "resistivity_times_mean_free_path_along_worst_axis_1e-16_ohm_m2": 58.3, "spin_polarisation_of_current_percent": -3}, "ground_state": {"method": "r²SCAN+rVV10", "program": "dft", "energy_above_hull_meV_per_atom": 0, "magnetic_order": "ferromagnetic"}, "notes_on_the_results": {"notes": ["The plasma frequency is 1.29 eV in the ab plane and 2.15 along c, with a root mean square of 1.63.", "The resistivity times λ is 58.3 × 10⁻¹⁶ Ω m² in the ab plane and 29.2 along c, with a harmonic mean of 43.8.", "The mean plasma frequency is 1.14 eV for the majority spin and 1.17 eV for the minority spin, which add in squares. In these sums the two spins have 0.12 and 0.62 states per eV and atom, with root-mean-square velocities of 3.37 and 1.54 × 10⁵ m/s. With one relaxation time, the current's spin polarisation is 3%, in favour of the minority spin."]}, "run_times": {"this_property": ["r²SCAN+rVV10 single point with band energies, 3 runs (9 atoms, 396 k-points, spin-polarised): from 18 s (bands at 42 k-points) to 44 s (bands at 320 k-points) on 16 vCPUs (AMD EPYC), summing to 84 s.", "BoltzTraP2, band interpolation and Boltzmann transport, 2 runs (9 atoms, 11 bands): 4 s (42 irreducible k-points) and 4 s (80 irreducible k-points) on 4 vCPUs (AMD EPYC).", "Together these used 23 vCPU-minutes."]}}